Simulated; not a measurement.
{"formula": "BiCu2O2(PO4)", "space_group": "Pnma", "property": "refractive index and optical absorption", "method": {"name": "r²SCAN by independent particles, moved to HSE06's gap, without excitons, local fields, phonons or spin–orbit coupling", "program": "dft", "known_error": "We have no test on magnets, and in our tests on 54 other crystals with direct gaps over 1.2 eV, it missed the refractive index measured below the gap by 3% on average."}, "notes": ["The onsets share the error of HSE06's gap. In our tests on nine magnetic oxides of copper, HSE06's gap was always wider than the measured one, by 1.4 eV on average.", "The remaining notes are on the crystal's structure and ground state.", "r²SCAN binds monovalent Cu in oxides too weakly against divalent Cu and the metal, by about 0.1 eV for each Cu atom in our test against measurement. So it makes Cu₂O unstable against CuO and Cu, though the real one is stable.", "r²SCAN can choose the wrong magnetic order, or give one to a crystal that really has none."], "caution": "Some of these results are doubtful; see the notes after them.", "structure": {"cell": {"a": 11.847, "b": 5.154, "c": 7.824}, "sites": [["Bi", "4c", 0.11, 0.25, 0.0255], ["Cu", "4c", 0.4131, 0.25, 0.1846], ["Cu", "4c", 0.4319, 0.25, 0.8186], ["P", "4c", 0.1976, 0.25, 0.4609], ["O", "4c", 0.2322, 0.25, 0.2724], ["O", "4c", 0.3007, 0.25, 0.5759], ["O", "8d", 0.0055, 0.5039, 0.8226], ["O", "8d", 0.1242, 0.0022, 0.4932]], "relaxed_in": "r²SCAN", "starting_structure": "a measured one from the Crystallography Open Database"}, "values": {"refractive_index_at_long_wavelengths": 2.01, "electronic_permittivity": 4.06, "refractive_index_at_589_nm": 2.07, "refractive_index_at_589_nm_by_polarisation": {"along a": 1.97, "along b": 2.16, "along c": 2.09}, "birefringence_at_long_wavelengths": 0.156, "birefringence_at_589_nm": 0.19, "abbe_number": 22, "onset_of_direct_absorption_at_1_per_μm_eV": 3.71, "onset_above_band_gap_eV": 0.07, "onset_of_direct_absorption_at_10_per_μm_eV": 4.06, "direct_absorption_at_589_nm_per_μm": 0, "efficiency_of_an_ideal_solar_cell_0.5_μm_thick_by_direct_absorption_percent": 0.5}, "ground_state": {"method": "r²SCAN", "program": "dft", "energy_above_hull_meV_per_atom": 30, "magnetic_order": "antiferromagnetic"}, "notes_on_the_results": {"notes": ["Every transition is moved up by 2.29 eV, which makes the least direct gap 3.69 eV, as in HSE06. The band gap in HSE06 is 3.64 eV, and without phonons nothing is absorbed between the two.", "The transition across r²SCAN's least direct gap is weak: its Kane energy 2|p|²/m is 0.02 eV, as a mean over polarisations (0.05 along a, 0.01 along b and 0.00 along c). That is summed over the 3 transitions within about 0.03 eV of the lowest. No transition at that point up to 3.0 eV higher has a mean Kane energy of 1 eV.", "The polarisations' onsets lie close together: their spread, from where one reaches 1 per μm to where all do, is 0.07 eV.", "Up to 11 eV, the mean ε₂, smoothed, has peaks of 3.8 at 4.2 eV, 1.9 at 5.5 eV and 4.9 at 8.9 eV.", "The shift exceeds the gap that it corrects, so the strength of the absorption near the edge is uncertain. Where that absorption is strong, the index is uncertain too, even at long wavelengths. In a magnet one shift for all transitions is crude, and those within an ion's own shell, which colour many such crystals, are missing. Its magnetic order, with its orbitals, has less symmetry than the given structure, and so adds to any difference between polarisations. Domains, or warmth, would average that part out. Local fields, which are strong in a molecule or a molecular ion, would lower the index most along its bonds, and can halve the birefringence. If p, d or f levels of Bi form a band edge, spin–orbit coupling mixes them, which can brighten a weak or forbidden transition, though not one that parity forbids.", "The order of its spins splits polarisations that the given structure makes alike, so the spread of the onsets is unsure, and the birefringence may owe something to that order.", "The remaining notes are on the crystal's structure and ground state.", "In its magnetic order, a distortion shifts atoms by up to 0.02 Å, which is averaged out in the structure that is given.", "Without a U, the gap in r²SCAN of a compound with moments on an open d shell can be several times too narrow."]}, "run_times": {"this_property": ["HSE06 single point with band energies (80 atoms, 8 k-points, bands at 1 k-point, spin-polarised): 3.1 min on 32 vCPUs (AMD EPYC).", "r²SCAN single point with independent-particle optics (80 atoms, 48 k-points, 215 empty bands, spin-polarised): 2.5 h on 32 vCPUs (AMD EPYC).", "r²SCAN single point with independent-particle optics (80 atoms, 48 k-points, 1 k-point for the optics, 98 empty bands, spin-polarised): 3.2 min on 16 vCPUs (AMD EPYC).", "Together these used 81 vCPU-hours."]}}